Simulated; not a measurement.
{"formula": "SrBiS2F", "space_group": "P4/nmm", "property": "pair of antisites", "of": {"defect": "Bi and Sr on each other's sites", "charge": 0}, "method": {"name": "r²SCAN+rVV10 supercell, relaxed in a fixed cell", "program": "dft", "known_error": "It wasn't checked against measurement; in our tests larger cells changed it by up to 0.52 eV, and may change it by more where the two atoms aren't neighbours or leave their sites."}, "notes": ["Two nearby atoms of unlike elements, from among Bi and Sr, were exchanged in a supercell of 80 atoms that repeats every 11.4 Å, and all atoms were relaxed in the fixed cell.", "Only the neutral defect was calculated, though in a crystal with a gap a charged one may cost less.", "The values leave out spin–orbit coupling.", "The remaining notes are on the crystal's structure and ground state.", "The ground state's two gaps alone don't show whether spin–orbit coupling has inverted the bands.", "Without spin–orbit coupling, the gap in r²SCAN+rVV10 of a compound of Pb, Bi or Po can be far wider than the real one, as it is in PbTe and Bi₂Te₃.", "With spin–orbit coupling a gap in r²SCAN+rVV10 is usually too narrow, unless the bands are inverted, so it needn't be nearer the real one than the gap without."], "structure": {"origin_choice": 2, "cell": {"a": 4.03, "c": 13.905}, "sites": [["Sr", "2c", 0.25, 0.25, 0.1031], ["Bi", "2c", 0.25, 0.25, 0.6315], ["S", "2c", 0.25, 0.25, 0.3891], ["S", "2c", 0.25, 0.25, 0.81], ["F", "2a", 0.75, 0.25, 0]], "relaxed_in": "r²SCAN+rVV10", "starting_structure": "a measured one from the Crystallography Open Database"}, "values": {"energy_to_exchange_two_nearby_atoms_eV": 1.09}, "ground_state": {"method": "r²SCAN+rVV10", "program": "dft", "energy_above_hull_meV_per_atom": 0, "magnetic_order": "none"}, "notes_on_the_results": {"notes": ["The pair is Bi–Sr (4.66 Å), whose exchange takes 1.09 eV.", "The mean distance to the atoms that were nearest to each site goes from 2.48 to 2.83 Å with Sr on Bi's site (1 S) and from 2.47 to 2.57 Å with Bi on Sr's site (4 F, which end at 2.41 to 2.73 Å). The only distance that shortens by 0.4 Å or more, to under 3.6 Å, is Bi–S, from 3.10 to 2.61 Å.", "The crystal's gap in r²SCAN+rVV10 is 1.00 eV, and the swap leaves no level deep in it, and no free electrons or holes.", "The swap is set against the supercell relaxed without it, which lies 0.03 eV under the undistorted crystal. A learned potential (PET-OMat) gave DFT its first guess, and found no other low minimum by pushing the atoms around this pair, leaving aside any in which it goes back."]}, "run_times": {"this_property": ["The learned potential PET-OMat, relaxations of a supercell with an antisite pair (80 atoms, 1 defect position): 79 s on 16 vCPUs (AMD EPYC).", "r²SCAN+rVV10 relaxation in a fixed cell, 2 runs (80 atoms, 4 k-points): 27 s (5 steps) and 50 s (8 steps) on 16 vCPUs (AMD EPYC).", "r²SCAN+rVV10 single point, 4 runs (80 atoms): from 27 s to 45 s (both of those: 4 k-points, spin-polarised) on 16 vCPUs (AMD EPYC), summing to 2.3 min.", "r²SCAN+rVV10 single point (10 atoms, 64 k-points): 8 s on 4 vCPUs (AMD EPYC).", "Together these used 79 vCPU-minutes.", "Its runs, timed or not, include those on the perfect crystal."]}}